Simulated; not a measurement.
{"formula": "TaO2F", "space_group": "Imma", "property": "phonon spectrum", "method": {"name": "harmonic phonons by finite displacements in r²SCAN", "program": "Our DFT code for the forces and phonopy 4.13 for the dynamical matrices, with our own scripts for the force constants, their interpolation and the sums", "known_error": "In our tests of r²SCAN, 11 of 136 crystals with a measured structure had an imaginary mode, and in 7 crystals whose lowest mode was at 20i to 73i cm⁻¹, VASP's lay within 9 cm⁻¹ of it. Those tests had phonopy's usual interpolation, and not this one, which hasn't been tested against measurement. It's least sure for the softest sound waves, which it can make too stiff or too soft, above all in layers, chains or molecules."}, "notes": ["The force constants are from frozen waves at 5 distinct wavevectors, on a superlattice that is at least 11 Å across.", "The LO–TO splitting is from Born charges and ε∞ found by perturbation theory in our DFT code with r²SCAN.", "The optical frequencies at Γ are without the shift of the longitudinal modes.", "The zone's boundary is listed only where a wave doubles the cell.", "A negative frequency is an imaginary one.", "Wavevectors q are in the reciprocal axes of the conventional cell. After ≡ comes the shortest equivalent one.", "The values leave out spin–orbit coupling.", "The remaining notes are on the crystal's structure and ground state.", "In a wide-gap oxide of Ti, V, Nb, Ta, Mo or W, the gap in r²SCAN is typically 0 to 15% below the measured edge of absorption, by our tests.", "With spin–orbit coupling a gap in r²SCAN is usually too narrow, so it needn't be nearer the real one than the gap without."], "caution": "Some of these results are doubtful; see the notes after them.", "values": {"has_imaginary_modes": true, "most_imaginary_frequency_cm-1": -28, "most_imaginary_at": "Γ", "highest_frequency_cm-1": 1081, "optical_frequencies_at_gamma_cm-1": [-28, -27, -15, 135, 137, 141, 161, 200, 221, 265, 275, 299, 340, 381, 396, 430, 442, 547, 680, 688, 1050], "highest_longitudinal_frequency_at_gamma_cm-1": 1081, "frequencies_at_zone_boundary_cm-1": {"q = (0, 0, 1) ≡ (0, 1, 0)": [-25, 47, 49, 55, 149, 199, 205, 210, 211, 216, 267, 289, 293, 295, 303, 317, 346, 387, 411, 424, 511, 700, 993, 1002], "q = (1/2, 0, 1/2)": [-18, 48, 50, 71, 137, 174, 176, 182, 209, 212, 239, 240, 272, 290, 312, 349, 361, 392, 408, 428, 531, 704, 957, 1022], "q = (0, 1/2, 1/2)": [100, 115, 121, 128, 129, 158, 186, 196, 208, 214, 225, 237, 248, 297, 323, 333, 354, 388, 430, 469, 647, 689, 892, 1065], "q = (1/2, 1/2, 0)": [104, 104, 138, 138, 146, 146, 194, 194, 216, 216, 228, 228, 285, 285, 305, 305, 376, 376, 446, 446, 668, 668, 1008, 1008]}, "dispersion_cm-1": {"(ζ, 0, 0)": {"ζ = 0": [-28, -24, -15, 0, 0, 0, 135, 141, 161, 200, 221, 265, 275, 299, 315, 340, 381, 396, 442, 453, 547, 688, 960, 1050], "ζ = 1/4*": [40, 66, 68, 69, 78, 99, 146, 172, 186, 203, 227, 248, 256, 301, 324, 328, 376, 396, 443, 452, 553, 696, 969, 1048], "ζ = 1/2*": [67, 103, 116, 135, 145, 148, 165, 206, 219, 220, 234, 240, 241, 286, 300, 340, 358, 396, 441, 445, 555, 705, 985, 1034], "ζ = 3/4*": [66, 78, 80, 104, 187, 190, 192, 195, 210, 216, 258, 258, 280, 292, 294, 327, 349, 391, 426, 432, 531, 701, 997, 1008], "ζ = 1": [-25, 47, 49, 55, 149, 199, 205, 210, 211, 216, 267, 289, 293, 295, 303, 317, 346, 387, 411, 424, 511, 700, 993, 1002]}, "(0, ζ, 0)": {"ζ = 0": [-28, -27, -15, 0, 0, 0, 135, 137, 161, 200, 221, 265, 275, 299, 307, 340, 396, 404, 430, 442, 680, 688, 946, 1050], "ζ = 1/4*": [-22, 27, 30, 56, 63, 93, 151, 162, 180, 204, 223, 266, 276, 276, 308, 342, 389, 400, 430, 443, 677, 684, 959, 1043], "ζ = 1/2*": [-18, 41, 45, 119, 126, 157, 166, 194, 211, 226, 231, 233, 267, 278, 311, 344, 370, 390, 428, 439, 635, 692, 982, 1024], "ζ = 3/4*": [-22, 46, 48, 123, 153, 173, 179, 199, 206, 226, 267, 271, 277, 283, 309, 340, 346, 385, 418, 429, 559, 698, 992, 1007], "ζ = 1": [-25, 47, 49, 55, 149, 199, 205, 210, 211, 216, 267, 289, 293, 295, 303, 317, 346, 387, 411, 424, 511, 700, 993, 1002]}, "(0, 0, ζ)": {"ζ = 0": [-28, -27, -15, 0, 0, 0, 137, 141, 161, 163, 221, 265, 275, 288, 299, 360, 381, 396, 430, 499, 547, 680, 846, 1081], "ζ = 1/4*": [39, 61, 72, 73, 73, 84, 153, 168, 175, 180, 227, 246, 261, 289, 301, 360, 380, 389, 428, 498, 553, 683, 858, 1078], "ζ = 1/2*": [64, 99, 115, 139, 140, 140, 146, 204, 215, 218, 226, 241, 241, 282, 300, 360, 369, 377, 423, 483, 555, 688, 890, 1068], "ζ = 3/4*": [64, 66, 85, 104, 157, 189, 194, 197, 212, 219, 256, 261, 286, 293, 293, 335, 355, 380, 415, 446, 533, 695, 939, 1044], "ζ = 1": [-25, 47, 49, 55, 149, 199, 205, 210, 211, 216, 267, 289, 293, 295, 303, 317, 346, 387, 411, 424, 511, 700, 993, 1002]}}, "density_of_states": {"bin_width_cm-1": 100, "percent_of_modes": [11, 23, 26, 15, 8, 2, 6, 1, 0, 4, 4], "percent_imaginary": 0.1}, "mean_frequency_cm-1": null, "zero_point_energy_meV_per_atom": null, "vibrational_entropy_J_per_K_mol_atoms": null, "isochoric_heat_capacity_J_per_K_mol_atoms": null}, "structure": {"cell": {"a": 5.615, "b": 7.666, "c": 5.637}, "sites": [["Ta", "4e", 0, 0.25, 0.0288], ["O", "4a", 0, 0, 0], ["O", "4c", 0.25, 0.25, 0.25], ["F", "4d", 0.25, 0.25, 0.75]], "relaxed_in": "r²SCAN", "starting_structure": "a calculated one from the Open Quantum Materials Database"}, "ground_state": {"method": "r²SCAN", "program": "our DFT code", "energy_above_hull_meV_per_atom": 38, "magnetic_order": "none"}, "notes_on_the_results": {"notes": ["For the interpolation, each force constant, apart from the dipoles' part, which is summed by Ewald's method, is shared among its pair's periodic images, with weights that fall as the seventh power of their distance, and the shares are then adjusted to meet Born and Huang's conditions of rotational invariance and zero stress. That leaves the modes at the superlattice's own wavevectors as they were calculated.", "There are imaginary modes at 3 of the 5 wavevectors that were calculated. The lowest calculated mode is 28i cm⁻¹ at Γ. It has 67% of its kinetic energy on O and 33% on F. O moves furthest. So the crystal would distort at 0 K, unless zero-point motion prevents it. Heat can make such a structure stable, which harmonic phonons can't show.", "The sums over the modes don't count as values, since they need every mode to be real. With every imaginary mode taken as a real one of the same size, the sums over the zone give a mean frequency of 333 cm⁻¹, a zero-point energy of 62.0 meV per atom, and at 298 K an entropy of 22.9 and a heat capacity of 19.7 J/(K·mol of atoms). The lowest gap in the spectrum runs from 499 to 511 cm⁻¹.", "The dispersion's lines are in the reciprocal axes of the conventional cell, and run from Γ up to the wave that doubles the primitive cell. A point with * is interpolated, which is least sure for the lowest branches, and can make a real mode imaginary, or an imaginary one real. At ζ = 0 the longitudinal modes have their shift for that direction.", "The remaining notes are on the crystal's structure and ground state.", "The crystal lies 38 meV per atom above another structure of this formula, one from our own calculations in space group P3_121."]}, "run_times": {"this_property": ["Our DFT code, r²SCAN single point, 42 runs: from 7 s (8 atoms, 128 k-points) to 27 s (16 atoms, 64 k-points) on 4 vCPUs (AMD EPYC), summing to 12 min.", "Our DFT code, r²SCAN DFPT permittivity and Born charges with their ground state (8 atoms, 4×4×4 k-mesh, further k-points of its own for the field's response): 17 s on 4 vCPUs (AMD EPYC).", "phonopy, phonon spectrum and thermal properties from given force constants (8 atoms): 3 s on 4 vCPUs (Intel Xeon).", "phonopy, phonon spectrum and thermal properties from given force constants (8 atoms): 32 s on 1 vCPU (Intel Xeon).", "phonopy, phonon density of states from given force constants (8 atoms): 13 s on 1 vCPU (Intel Xeon).", "phonopy, phonon dispersion from given force constants (8 atoms): 1 s on 1 vCPU (Intel Xeon).", "Together these used 52 vCPU-minutes."]}}